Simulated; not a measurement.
{"formula": "Ba2Pd2Al", "space_group": "R-3m", "property": "relaxed structure and formation energy", "method": {"name": "r²SCAN+rVV10", "program": "dft"}, "notes": ["A learned potential took the relaxation's first steps, and DFT finished it. No distortion of lower symmetry was looked for, except any that an order of spins or orbitals brings, so the crystal may be unstable against one.", "The hull is built from a list of measured and predicted phases of these elements, in the same method. Most of those were relaxed by a learned potential and then loosely by DFT, which in a few left the potential's cell as it was.", "In our tests the cohesive energies of 22 transition metals missed by 0.4 eV per atom on average, and a compound carries its elements' errors in proportion.", "The states at the Fermi level are averaged over about 0.1 eV.", "The formation energy is relative to bcc Ba, fcc Pd (ferromagnetic in r²SCAN+rVV10, unlike the real metal; the moments lower that metal by about 10 meV per Pd atom) and fcc Al."], "caution": "Some of these results are doubtful; see the notes after them.", "structure": {"cell": {"a": 4.378, "c": 28.792}, "sites": [["Ba", "6c", 0, 0, 0.4268], ["Pd", "6c", 0, 0, 0.3124], ["Al", "3a", 0, 0, 0]], "relaxed_in": "r²SCAN+rVV10", "before_relaxation": {"source": "a calculated one from the Alexandria database", "space_group": "R-3m", "cell": {"a": 4.438, "c": 29.862}, "sites": [["Ba", "6c", 0, 0, 0.4239], ["Pd", "6c", 0, 0, 0.3126], ["Al", "3a", 0, 0, 0]]}}, "values": {"formation_energy_eV_per_atom": -0.605, "energy_above_hull_meV_per_atom": 11, "cohesive_energy_eV_per_atom": 4.02, "band_gap_eV": 0.0, "states_at_fermi_level_per_eV_per_atom": 0.53, "unenhanced_sommerfeld_coefficient_mJ_per_K2_per_mol_of_atoms": 1.24, "density_g_per_cm3": 5.36, "volume_Å3_per_atom": 31.86, "magnetic_order": "ferromagnetic", "kind_of_order_is_decided_in_this_method": false, "net_moment_μB_per_formula_unit": 0.77, "dimensions_of_bonding": 3, "is_polar": false, "nearest_neighbours_Å": {"Pd–Al": 2.6, "Ba–Pd": 3.28}, "neighbours": {"Ba": "4 Pd (3 at 3.28 and 1 at 3.29 Å), 3 Al at 3.69 Å and 1 Ba at 4.21 Å", "Pd": "3 Al at 2.60 Å, 3 Pd at 2.80 Å and 4 Ba (3 at 3.28 and 1 at 3.29 Å)", "Al": "6 Pd at 2.60 Å"}, "lowest_mixture_of_other_formulas": [{"formula": "Ba2Pd", "space_group": "R3m", "share_of_atoms": 0.6, "formation_energy_eV_per_atom": -0.415, "structure_is_from": "OQMD"}, {"formula": "PdAl", "space_group": "P2_13", "share_of_atoms": 0.4, "formation_energy_eV_per_atom": -0.92, "structure_is_from": "the Materials Project"}], "energy_above_that_mixture_meV_per_atom": 11}, "notes_on_the_results": {"notes": ["In a separate calculation of its elastic constants at 0 K, a strain lowered the structure's energy, so it came out mechanically unstable. These values are for it undistorted.", "The crystal's strongest bonds, judged by their lengths, formed layers before its relaxation, and now form a three-dimensional network. A bond that joins them, Ba–Ba, has shortened from 4.54 to 4.21 Å.", "Another structure of this formula, one built by analogy with a form of Ca₂Pd₂Al, in space group C2/c, lies 2 meV per atom above the crystal, which counts as a tie, and its volume is about 17% smaller.", "The magnetic order is undecided, since no order with opposed spins was tried. DFT often gives a metal weak moments that the real one lacks, so this one's may not be real."], "on_the_method": {"known_error": "On compounds with a large volume per atom in our tests, it missed measured formation enthalpies by 0.06 eV per atom and volumes by 1.7% on average. Its competing phases and elements may have used any of our builds. Put on one zero, their energies agreed within 0.13 meV per atom in nine of ten, but about one magnetic run in fifty ended in another state."}}, "run_times": {"relaxation_and_ground_state": ["The learned potential PET-MAD, first guess at the structure, which DFT may not use (5 atoms): 12 s on 4 vCPUs (AMD EPYC).", "r²SCAN+rVV10 single point, 5 runs (5 atoms): from 7 s (256 k-points, light settings) to 12 s (722 k-points) on 4 vCPUs (AMD EPYC), summing to 47 s.", "r²SCAN+rVV10 single point (5 atoms, 722 k-points, spin-polarised): 12 s on 16 vCPUs (AMD EPYC).", "r²SCAN+rVV10 relaxation, 2 runs (5 atoms, 338 k-points, 7 steps): 10 s and 16 s (spin-polarised) on 16 vCPUs (AMD EPYC).", "r²SCAN+rVV10 single point with band energies (5 atoms, 722 k-points, bands at 156 k-points, spin-polarised): 22 s on 16 vCPUs (AMD EPYC).", "Together these used 20 vCPU-minutes."]}}